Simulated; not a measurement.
{"formula": "NH4BPO4F", "space_group": "P2_13", "property": "lattice thermal conductivity", "of": {"temperature_K": 300}, "method": {"name": "harmonic phonons by finite displacements in r²SCAN", "program": "Our DFT code for the forces and phonopy 4.13 for the interpolation, with our own scripts for the force constants and sums", "known_error": "In our tests of r²SCAN, 11 of 136 crystals with a measured structure had an imaginary mode, and in 7 crystals whose lowest mode was at 20i to 73i cm⁻¹, VASP's lay within 9 cm⁻¹ of it."}, "notes": ["The remaining notes are on the crystal's structure and ground state.", "The gap in r²SCAN is typically 20 to 30% too narrow, by our tests."], "caution": "Some of these results are doubtful; see the notes after them.", "values": {"conductivity_W_per_m_K": null}, "structure": {"cell": {"a": 7.619}, "sites": [["N", "4a", 0.1187, 0.1187, 0.1187], ["H", "4a", 0.1959, 0.1959, 0.1959], ["H", "12b", -0.0104, 0.151, 0.1424], ["B", "4a", 0.3828, 0.3828, 0.3828], ["P", "4a", 0.8524, 0.8524, 0.8524], ["O", "4a", 0.7391, 0.7391, 0.7391], ["O", "12b", 0.0475, 0.7949, 0.8643], ["F", "4a", 0.4888, 0.4888, 0.4888]], "relaxed_in": "r²SCAN", "starting_structure": "a measured one from the Crystallography Open Database"}, "ground_state": {"method": "r²SCAN", "program": "our DFT code", "energy_above_hull_meV_per_atom": 0, "magnetic_order": "none"}, "notes_on_the_results": {"notes": ["No conductivity was calculated, since the Boltzmann equation needs every phonon to be real.", "There are imaginary modes at 1 of the 4 wavevectors that were calculated. The lowest calculated mode is 36i cm⁻¹ at M. It has 49% of its kinetic energy on O, 18% on P and 16% on F. H moves furthest. So the crystal would distort at 0 K, unless zero-point motion prevents it. Heat can make such a structure stable, which harmonic phonons can't show."]}, "run_times": {"this_property": ["Our DFT code, r²SCAN single point (48 atoms, 32 k-points): 23 s on 4 vCPUs (AMD EPYC).", "Our DFT code, r²SCAN single point, 108 runs: from 8 s (48 atoms, 32 k-points) to 28 s (96 atoms, 16 k-points) on 16 vCPUs (AMD EPYC), summing to 32 min.", "Our DFT code, r²SCAN DFPT permittivity and Born charges with their ground state (48 atoms, 3×3×3 k-mesh, further k-points of its own for the field's response): 17 s on 16 vCPUs (AMD EPYC).", "phonopy, phonon spectrum and thermal properties from given force constants (48 atoms): 7 s on 4 vCPUs (AMD EPYC).", "phonopy, phonon density of states from given force constants (48 atoms): 3 s on 4 vCPUs (AMD EPYC).", "Together these used 8.7 vCPU-hours."]}}